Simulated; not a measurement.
{"formula": "Ca2CoTeO6", "space_group": "P2_1/c", "property": "band gap and magnetic moments under pressure", "method": {"name": "r²SCAN+U (U = 2.3 eV on Co), from cells of slightly less and more volume with the shape and atoms relaxed, at 0 K", "program": "dft", "known_error": "In our tests of r²SCAN on nine mostly stiff crystals without moments, the gap's dE/d ln V was on average 1.0 eV from the measured one and its dE/dP 7 meV per GPa, though a soft crystal's error per GPa can be many times that, and those tests say nothing of a magnet's slopes."}, "notes": ["The slopes leave out spin–orbit coupling, which can change them.", "The remaining notes are on the crystal's structure and ground state.", "In our tests on oxides, the gap in r²SCAN with a U missed measured ones by 0.5 eV on average, and was about as often too wide as too narrow.", "r²SCAN+U can choose the wrong magnetic order, or give one to a crystal that really has none."], "structure": {"cell": {"a": 5.45, "b": 5.613, "c": 9.418, "beta": 125.03}, "sites": [["Ca", "4e", 0.2348, 0.0548, 0.7487], ["Co", "2a", 0, 0, 0], ["Te", "2d", 0.5, 0, 0.5], ["O", "4e", 0.1676, 0.1914, 0.454], ["O", "4e", 0.2607, 0.7168, 0.4468], ["O", "4e", 0.3568, 0.0331, 0.2602]], "relaxed_in": "r²SCAN+U (U = 2.3 eV on Co)", "starting_structure": "a calculated one from the Materials Project"}, "values": {"gap_slope_with_pressure_meV_per_GPa": 20.8, "gap_slope_with_log_volume_eV": -3.06, "least_direct_gap_slope_with_log_volume_eV": -3.06, "log_moment_slope_with_log_volume": 0.02, "hydrostatic_bulk_modulus_GPa": 147}, "ground_state": {"method": "r²SCAN+U", "program": "dft", "energy_above_hull_meV_per_atom": 0, "band_gap_eV": 2.78, "band_gap_with_spin_orbit_eV": 2.78, "magnetic_order": "antiferromagnetic"}, "notes_on_the_results": {"notes": ["With 2% less and more volume (steps of 0.02 in ln V), and the shape and atoms relaxed, in the same magnetic order, the pressure changes by +3.08 and −2.81 GPa, which is a bulk modulus of 147 GPa. Each 1% of volume changes a by 0.35%, b by 0.32% and c by 0.36%, and the angles too.", "The r²SCAN+U gap changes by +63 meV when squeezed and by −60 meV when stretched, so dE/d ln V is −3.06 eV and dE/dP is 20.8 meV per GPa.", "The gap stays direct, so the least direct gap has nearly the same slope.", "The integral of the spin density's size, which is 0.30 μB per atom, changes by −0.04% when squeezed and by +0.04% when stretched, so d ln m/d ln V is 0.02."]}, "run_times": {"this_property": ["r²SCAN+U relaxation in a fixed cell, 11 runs (40 atoms, 96 k-points, spin-polarised): from 68 s (1 step) to 2.8 min (4 steps) on 16 vCPUs (AMD EPYC), summing to 25 min.", "r²SCAN+U single point with band energies, 3 runs (40 atoms, 96 k-points, spin-polarised): from 1.7 min (bands at 55 k-points) to 2.0 min (bands at 44 k-points) on 16 vCPUs (AMD EPYC), summing to 5.6 min.", "Together these used 8.0 vCPU-hours."]}}